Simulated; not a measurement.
{"title": "A matched pair for the selective deposition of Ru: Ru(tmm)(CO)₃, with AcOH as the inhibitor, on Ru(0001) and on AlN", "precursor": "Ru(tmm)(CO)₃ [tricarbonyl(trimethylenemethane)ruthenium]", "inhibitor": "AcOH [acetic acid]", "co-reactant": "H₂ [hydrogen]", "series": ["Selective deposition: Ru(tmm)(CO)₃ [tricarbonyl(trimethylenemethane)ruthenium], after each inhibitor, on two surfaces. The first is bare Ru(0001), and the second is AlN(0001), with NH₂ on three in four of the top Al atoms and NH₃ on the rest", "Selective deposition: Ru(tmm)(CO)₃ [tricarbonyl(trimethylenemethane)ruthenium], after AcOH [acetic acid], on two surfaces. The first is bare Ru(0001), and the second is each member in turn"], "method": "Plane-wave PAW DFT, on periodic slabs. Learned potentials quenched any glass and proposed the poses and paths, and r²SCAN+rVV10 refined the lowest, so it gives the structures, bond lengths and charges. The other functionals' energies are single points on those structures, with hybrids only where the slab has a gap. A lower pose or path may exist, and only a few sorts of first reaction were searched. On a layer those were up to three sorts at what is left of the surface, and one attack on the inhibitor.", "known_errors": "Such calculations failed our test of whether they predict a measured selectivity. A kinetic rule, which we fixed beforehand, turned their energies into a call of growth on one surface, on the other, or with no selectivity. It was right for 22 of 50 published cases (44%), where always saying “no selectivity” is right for 25. Of the 25 selective cases it got 6 and had 3 backwards, and it called 9 of the other 25 selective. Where all the functionals agreed it was right for 19 of 38. On 24 further cases it got 11, as does that same guess. This tests the slabs, the energies and that rule together, and says nothing of any one energy's accuracy. The simpler comparisons of rates that are given here weren't tested themselves, and neither they nor the methods' agreement should be read as a forecast of whether or where a film grows. Each surface is one small, ideal patch, which is taken to stay as it is. A rate is that of the most reactive site that was found, however scarce, so a face with few such sites can seem as reactive as one with many. Steps, grain boundaries, dirt, later reactions, the precursor's decomposition in the gas and the growth of nuclei are left out, so a ratio of first steps' rates isn't a film's selectivity. This method's transition states missed our check against measurements: r²SCAN+rVV10 put 18 of 19, mostly of small molecules on silicon and metals, lower against the gas than experiments do, and was off by 0.38 eV on average (76% of their mean size, or 3.7 decades in a rate at 250 °C), and rev-vdW-DF2 by 0.30 eV (59%). A second check judged r²SCAN+rVV10's mean errors by pass marks that we fixed beforehand. Its measurements are mostly of small molecules, and its desorptions mostly of weakly bound ones, near 200 K. The 55 free-energy barriers to desorption from metals were 22% off, mostly too high, which passes, but is no better than guessing one value for all (rev-vdW-DF2 was 30% off, mostly too low, and misses). Without Au and Ag r²SCAN+rVV10's error is 32%, which would miss. The 31 on bare oxides and graphite were 18% off, which passes (rev-vdW-DF2 was 29% off, and misses). The 20 prefactors of desorption were 1.5 decades off, mostly too high, which only just passes, but is no better than guessing one value for all. The 16 free-energy barriers to a first reaction on metals were 26% off, mostly too low, which misses (rev-vdW-DF2 was 26% off, mostly too low, and misses). The 14 free-energy barriers to a layer's decomposition on metals were 51% off, mostly too high, which misses, and is no better than guessing one value for all (rev-vdW-DF2 was 50% off, and misses). The worst was four times too high, in a perfect layer that left its fragments no free site, and 3 more layers gave no value. The 10 chances that a precursor reacts at a collision were 4.2 decades off, too high in 8, which misses, and is no better than guessing one value for all (rev-vdW-DF2 was 4.0 decades off, too high in 8, and misses). About half of those references are our estimates from the dose that saturates a face, whereas the calculation is for its best site. The 12 chances that H₂ or CH₄ reacts at a collision with a metal were 1.6 decades off, too high in 12, which passes (rev-vdW-DF2 was 1.0 decades off, too high in 10, and passes). The 43 full layers' densities were 27% off, which misses. On metals the outcome was right for 42 of 43 molecules that react on heating, and 18 of 27 that leave whole, which misses. Another 5 of its slowest cases hadn't ended. No rate was checked for a precursor of Mo, Ru or Hf, on a native oxide, or for any precursor on a layer.", "definitions": "Energies are electronic ones, in eV, with no zero-point term. A binding energy, a top and a reaction energy count from the surface and the molecule apart, and are negative where they lie lower. A reaction's top is its highest saddle, or what stands in for one, and its products may lie higher still. Its barrier is that top above the whole molecule's bound state, as it's given. No barrier was searched between that state and the gas or a path's start, so the desorption barrier is taken as the binding's size. A reaction's values are those of the site where its path was followed, and its product may lie lower at another. A table of the fastest reaction's rates takes each method's own fastest at each temperature. But on a layer each reaction's way in from the gas was followed too, and gives the top where it's the harder step. A layer's loss counts from the intact layer, with any co-reactant apart. It's that of one of the better-held molecules, so a weaker one may go sooner, and the last ones later. A method that has no value for it is given r²SCAN+rVV10's in the fates. Those and the uptakes are a freshly dosed layer's, before any co-reactant. A star marks what is bound to the surface, and ·H a molecule or ligand that has taken up a hydrogen.", "rates": {"about": "Rates are by transition-state theory, from each named method's energies on r²SCAN+rVV10's structures, with a value for each temperature. The spread is the range of the methods' logarithms. rev-vdW-DF2 and optB88-vdW are close kin, so their agreement shows little. Gases are ideal, with their translation, rigid rotation, symmetry number and spin. Calculated vibrations are r²SCAN+rVV10's harmonic ones, of the whole molecule and of the surface's light atoms that it engages. A small imaginary one counts as real, and any under 50 cm⁻¹ is raised to that. Estimated vibrations come from a rule of ours, which turns a gas's rigid motions into soft vibrations and is fitted to calculated ones, so their prefactors are only typical ones. On 919 calculated states, most of them outside that fit, it misses the free energy's thermal part by 12% on average (about 13-fold in a rate at 280 °C), and by far more with bulky ligands, so it's shifted to match a like calculated state where there is one. For a bulky precursor that is bonded or reacting on an insulator's layer, that shift instead comes from fits of ours to how tightly its structure is held, made on about 4,000 calculated states. With each face left out in turn, they miss those states' thermal part by 5% on average (about threefold in a rate at 250 °C). They're less sure in the most crowded states, and at a top that is no saddle. On a conductor's layer the same fits are used, and are less sure, since they were made on insulators. They're corrected there by half of their mean miss on the clean face, for that precursor or else for others. Every site is taken to cover 0.2 nm², to match the calculated one, to ignore its neighbours and to trap each molecule that strikes it while it's empty. Desorption follows from that by detailed balance. “At once” marks a constant over kT/h, about 10¹³ s⁻¹, where this theory fails and no spread is given. A reaction's rate is how fast an unreacted site is converted for good, if that were its only reaction. A product can fall back until its by-product leaves, or until a further step uses it up, which is assumed to take a second. Only the time that a site spends unreacted is counted, so a rate can exceed that step's. A layer's group that leaves as a molecule counts as lost only once it's in the gas. An H atom that splits off an arriving molecule on a metal is assumed not to return. The rate includes the wait for a molecule, so it can't exceed the collisions, and methods that all reach that limit may still differ on the barrier. Tunnelling, other conformers and a weakly bound molecule's free gliding are left out, so the spread isn't the whole error. These are single steps on an ideal face, and not rates of growth.", "celsius": [150, 250, 350], "pressures_Pa": {"precursor": 10, "inhibitor": 100, "co-reactant": 100}}, "surfaces": {"Ru(0001)": {"is": "bare Ru(0001)", "work_function_eV": {"r²SCAN+rVV10": 5.15}}, "AlN": {"is": "AlN(0001), with NH₂ on three in four of the top Al atoms and NH₃ on the rest", "note": "The slab is undoped, so the field of the crystal's spontaneous polarisation isn't screened by carriers. Its lowest empty level lies at its back, which narrows its gap and can take an adsorbate's electron.", "slab's_band_edges_from_the_vacuum_eV": {"r²SCAN+rVV10": {"highest_filled": -5.23, "lowest_empty": -2.34}, "HSE06-D3(BJ)": {"highest_filled": -5.87, "lowest_empty": -2.4}}}}, "precursor_on_the_clean_surfaces": {"Ru(0001)": {"cell": "1.01 nm², 64 atoms before the gas, 3×3 k-points and 540 eV", "doubts": ["Some of these results are doubtful; see the notes after them."], "whole_molecule": {"held_by": "10 bonds between its C and the face's Ru, 3 bonds between its Ru and the face's Ru and 1 bond between its O and the face's Ru", "shortest_distances_Å": {"its C to the face's Ru": 2.0, "its Ru to the face's Ru": 2.66, "its O to the face's Ru": 2.19}, "its_most_stretched_bond": "Ru–C, by 61%", "bader_charge_of_the_bound_molecule_e": -1.39, "binding_energy_eV": {"r²SCAN+rVV10": -4.17, "rev-vdW-DF2": -3.54, "optB88-vdW": -3.2, "spread": "0.97 eV (23%)"}, "vibrations": "calculated", "desorption": {"log10_prefactor_per_second_at_250_C": 18.9, "log10_rate_constant_per_second": {"r²SCAN+rVV10": [-32.3, -22.5, -15.8], "rev-vdW-DF2": [-24.7, -16.3, -10.7], "optB88-vdW": [-20.7, -13.1, -8.0], "spread": [11.6, 9.4, 7.8]}}}, "fastest_reaction_by_r²SCAN+rVV10_at_250_C": {"equation": "Ru(tmm)(CO)₃ → C₇H₅O₃Ru* + H*, by C–H scission", "doubts": ["Its top is the highest structure on the lowest way through all that DFT's search calculated, and may be no true saddle.", "Some of these results are doubtful; see the notes after them."], "sort": "scission of one of its C–H bonds", "lengths_at_its_top_Å": {"C–H, parting": 1.57}, "bader_charge_of_the_gas's_atoms_at_its_end_e": -1.74, "barrier_eV": {"r²SCAN+rVV10": 0.26, "rev-vdW-DF2": 0.26, "optB88-vdW": 0.31, "spread": "0.05 eV (19%)"}, "reaction_energy_eV": {"r²SCAN+rVV10": -4.55, "rev-vdW-DF2": -3.88, "optB88-vdW": -3.49, "spread": "1.06 eV (23%)"}, "vibrations": "calculated", "log10_prefactor_per_second_at_250_C": 13.1, "notes_on_the_results": {"doubts": ["An approximate top stands in for its transition state, so its rate is rough."]}}, "log10_rate_of_the_fastest_reaction_per_site_per_second": {"r²SCAN+rVV10": [4.2, 4.2, 4.1], "rev-vdW-DF2": [4.2, 4.2, 4.1], "optB88-vdW": [4.2, 4.2, 4.1], "spread": [0.0, 0.0, 0.0]}, "other_reactions": [{"equation": "Ru(tmm)(CO)₃ → Ru(tmm)(CO)₂* + CO*", "doubts": ["Some of these results are doubtful; see the notes after them."], "r²SCAN+rVV10": {"reaction_energy_eV": -4.26}, "notes_on_the_results": {"doubts": ["At 250 °C its product mostly falls back.", "Its top has no imaginary vibration among the atoms that were moved, so it's very flat, or needs more of the face to move.", "Its reaction energy is that of a lower form of the product, to which no way was calculated."]}}], "notes_on_the_results": {"doubts": ["The bound molecule has a bond far longer than in the gas (Ru–C, by 61%), so it's only loosely called whole. Its binding, and the barriers that count from it, are those of a molecule that has already opened or partly come apart."]}}, "AlN": {"cell": "1.00 nm², 144 atoms before the gas, 1×1 k-points and 540 eV", "whole_molecule": {"held_by": "no bond or hydrogen bond, going by distances", "shortest_distances_Å": {"its O to the face's H": 2.48}, "bader_charge_of_the_bound_molecule_e": -0.02, "binding_energy_eV": {"r²SCAN+rVV10": -0.53, "rev-vdW-DF2": -0.44, "optB88-vdW": -0.63, "HSE06-D3(BJ)": -0.54, "ωB97M-V": -0.55, "spread": "0.19 eV (36%)"}, "vibrations": "calculated", "desorption": {"log10_prefactor_per_second_at_250_C": 16.9, "log10_rate_constant_per_second": {"r²SCAN+rVV10": [11.9, 12.9, "at once"], "rev-vdW-DF2": ["at once", "at once", "at once"], "optB88-vdW": [10.7, 11.9, 12.7], "HSE06-D3(BJ)": [11.8, 12.8, "at once"], "ωB97M-V": [11.6, 12.7, "at once"]}}}, "fastest_reaction_by_r²SCAN+rVV10_at_250_C": {"equation": "Ru(tmm)(CO)₃ → Ru(tmm)(CO)₂* + CO", "doubts": ["Some of these results are doubtful; see the notes after them."], "sort": "loss of its CO to the gas", "lengths_at_its_top_Å": {"Ru–C, parting": 2.12, "Ru–N, forming": 3.34}, "barrier_eV": {"r²SCAN+rVV10": 1.81, "rev-vdW-DF2": 1.77, "optB88-vdW": 1.66, "HSE06-D3(BJ)": 1.92, "ωB97M-V": 2.05, "spread": "0.39 eV (22%)"}, "reaction_energy_with_the_by_product_in_the_gas_eV": {"r²SCAN+rVV10": 0.76, "rev-vdW-DF2": 0.86, "optB88-vdW": 0.62, "HSE06-D3(BJ)": 0.68, "ωB97M-V": 0.45, "spread": "0.41 eV (54%)"}, "desorption_barrier_of_the_by_product_eV": {"r²SCAN+rVV10": 0.17, "rev-vdW-DF2": 0.16, "optB88-vdW": 0.23, "HSE06-D3(BJ)": 0.19, "ωB97M-V": 0.18, "spread": "0.07 eV (41%)"}, "vibrations": "calculated", "log10_prefactor_per_second_at_250_C": 13.2, "notes_on_the_results": {"doubts": ["Its saddle is very loose, or another motion's."]}}, "log10_rate_of_the_fastest_reaction_per_site_per_second": {"r²SCAN+rVV10": [-15.6, -12.6, -10.5], "rev-vdW-DF2": [-16.2, -13.1, -10.9], "optB88-vdW": [-12.6, -10.2, -8.5], "HSE06-D3(BJ)": [-16.8, -13.6, -11.3], "ωB97M-V": [-18.2, -14.7, -12.3], "spread": [5.6, 4.5, 3.8]}, "other_reactions": [{"equation": "N–H* + Ru(tmm)(CO)₃ → N–Ru(CO)₃(tmm·H)*", "doubts": ["Some of these results are doubtful; see the notes after them."], "r²SCAN+rVV10": {"reaction_energy_eV": 0.75}, "notes_on_the_results": {"doubts": ["At 250 °C its product mostly falls back.", "Another proposed path, which might be lower, came to nothing in DFT.", "A path with a saddle 0.27 eV lower was passed over, for its poorer product or its other stages.", "Its reaction energy is that of a lower form of the product, to which no way was calculated."]}}]}}, "inhibitor_on_the_clean_surfaces": {"Ru(0001)": {"cell": "1.01 nm², 64 atoms before the gas, 3×3 k-points and 540 eV", "whole_molecule": {"held_by": "1 bond between its O and the face's Ru", "shortest_distances_Å": {"its O to the face's Ru": 2.15}, "its_most_stretched_bond": "O–H, by 4%", "bader_charge_of_the_bound_molecule_e": -0.04, "binding_energy_eV": {"r²SCAN+rVV10": -1.11, "rev-vdW-DF2": -0.92, "optB88-vdW": -0.95, "spread": "0.19 eV (17%)"}, "vibrations": "calculated", "desorption": {"log10_prefactor_per_second_at_250_C": 16.7, "log10_rate_constant_per_second": {"r²SCAN+rVV10": [4.2, 6.6, 8.2], "rev-vdW-DF2": [6.4, 8.4, 9.7], "optB88-vdW": [6.1, 8.1, 9.5], "spread": [2.2, 1.8, 1.5]}}}, "fastest_reaction_by_r²SCAN+rVV10_at_250_C": {"equation": "AcOH → OAc* + H*, by O–H scission", "doubts": ["Some of these results are doubtful; see the notes after them."], "sort": "scission of its O–H bond", "lengths_at_its_top_Å": {"O–H, parting": 1.25}, "bader_charge_of_the_gas's_atoms_at_its_end_e": -0.89, "barrier_eV": {"r²SCAN+rVV10": 0.39, "rev-vdW-DF2": 0.41, "optB88-vdW": 0.44, "spread": "0.05 eV (13%)"}, "reaction_energy_eV": {"r²SCAN+rVV10": -2.26, "rev-vdW-DF2": -1.93, "optB88-vdW": -1.94, "spread": "0.33 eV (15%)"}, "vibrations": "calculated and estimated", "log10_prefactor_per_second_at_250_C": 12.8, "notes_on_the_results": {"doubts": ["Its reaction energy is that of a lower form of the product, to which no way was calculated."]}}, "log10_rate_of_the_fastest_reaction_per_site_per_second": {"r²SCAN+rVV10": [5.5, 5.5, 5.4], "rev-vdW-DF2": [5.5, 5.5, 5.4], "optB88-vdW": [5.5, 5.5, 5.4], "spread": [0.0, 0.0, 0.0]}, "other_reactions": [{"equation": "AcOH → C₂H₃O₂* + H*, by C–H scission", "doubts": ["Some of these results are doubtful; see the notes after them."], "r²SCAN+rVV10": {"reaction_energy_eV": -1.68}, "notes_on_the_results": {"doubts": ["Its reaction energy is that of a lower form of the product, to which no way was calculated."]}}]}, "AlN": {"cell": "1.00 nm², 144 atoms before the gas, 1×1 k-points and 540 eV", "whole_molecule": {"held_by": "1 hydrogen bond between its H and the face's N and 2 hydrogen bonds between its O and the face's H", "shortest_distances_Å": {"its H to the face's N": 1.6, "its O to the face's H": 2.27}, "its_most_stretched_bond": "O–H, by 8%", "bader_charge_of_the_bound_molecule_e": -0.1, "binding_energy_eV": {"r²SCAN+rVV10": -0.63, "rev-vdW-DF2": -0.54, "optB88-vdW": -0.61, "HSE06-D3(BJ)": -0.58, "ωB97M-V": -0.57, "spread": "0.09 eV (14%)"}, "vibrations": "calculated", "desorption": {"log10_prefactor_per_second_at_250_C": 16.6, "log10_rate_constant_per_second": {"r²SCAN+rVV10": [9.9, 11.2, 12.0], "rev-vdW-DF2": [11.0, 12.1, 12.8], "optB88-vdW": [10.1, 11.3, 12.2], "HSE06-D3(BJ)": [10.5, 11.7, 12.4], "ωB97M-V": [10.6, 11.8, 12.5], "spread": [1.1, 0.9, 0.8]}}}, "fastest_reaction_by_r²SCAN+rVV10_at_250_C": {"equation": "AcOH → C₂H₃O₂* + H*", "doubts": ["Some of these results are doubtful; see the notes after them."], "sort": "a reaction in which its O–H bond parts", "lengths_at_its_top_Å": {"O–H, parting": 1.11, "H–N, forming": 1.44}, "bader_charge_of_the_gas's_atoms_at_its_end_e": -0.33, "barrier_eV": {"r²SCAN+rVV10": 0.0, "rev-vdW-DF2": 0.01, "optB88-vdW": 0.01, "HSE06-D3(BJ)": 0.02, "ωB97M-V": 0.05, "spread": "0.05 eV"}, "reaction_energy_eV": {"r²SCAN+rVV10": -0.86, "rev-vdW-DF2": -0.76, "optB88-vdW": -0.84, "HSE06-D3(BJ)": -0.82, "ωB97M-V": -0.75, "spread": "0.11 eV (13%)"}, "vibrations": "calculated", "log10_prefactor_per_second_at_250_C": 12.2, "notes_on_the_results": {"doubts": ["By r²SCAN+rVV10 at 250 °C its product mostly falls back, so its rate rests on the assumed further step, and would be higher if that is quicker."]}}, "log10_rate_of_the_fastest_reaction_per_site_per_second": {"r²SCAN+rVV10": [-2.5, -4.3, -5.6], "rev-vdW-DF2": [-3.7, -5.3, -6.4], "optB88-vdW": [-2.8, -4.5, -5.7], "HSE06-D3(BJ)": [-3.0, -4.8, -5.9], "ωB97M-V": [-3.9, -5.4, -6.5], "spread": [1.4, 1.1, 0.9]}, "other_reactions": [{"equation": "NH₂* + AcOH → OAc* + NH₃", "doubts": ["Some of these results are doubtful; see the notes after them."], "r²SCAN+rVV10": {"reaction_energy_with_the_by_product_in_the_gas_eV": -0.65}, "notes_on_the_results": {"doubts": ["Another proposed path, which might be lower, came to nothing in DFT."]}}]}}, "inhibitor_layers": {"Ru(0001)": {"form": "a layer of C₂H₃O₂ from AcOH, held by O–Ru bonds (AcOH → C₂H₃O₂* + ½ H₂)", "molecules_in_the_cell": 12, "molecules_per_nm2": 7.6, "height_Å": 4.6, "bonds_to_the_face": {"O–Ru": {"for_each_molecule": 2.0, "mean_Å": 2.08}}, "share_of_the_face_hidden_from_above": 0.99, "widest_opening_from_above_Å": 0.4, "widest_opening_with_one_missing_Å": 2.1, "energy_of_adding_the_first_eV": {"r²SCAN+rVV10": -1.55, "rev-vdW-DF2": -1.35, "optB88-vdW": -1.44, "spread": "0.20 eV (13%)"}, "loss_by_heat": {"equation": "C₂H₃O₂* → C₂H₃O* + O*", "doubts": ["An acid's layer on a metal may also decompose by C–H scission, which wasn't searched, and so may go far sooner than this.", "Some of these results are doubtful; see the notes after them."], "top_eV": {"r²SCAN+rVV10": 2.78, "rev-vdW-DF2": 2.71, "optB88-vdW": 2.79, "spread": "0.08 eV (3%)"}, "reaction_energy_eV": {"r²SCAN+rVV10": 2.07, "rev-vdW-DF2": 2.01, "optB88-vdW": 2.04, "spread": "0.06 eV (3%)"}, "vibrations": "calculated and estimated", "log10_rate_of_crossing_its_top_per_molecule_per_second": {"r²SCAN+rVV10": [-19.1, -12.9, -8.7], "rev-vdW-DF2": [-18.3, -12.3, -8.2], "optB88-vdW": [-19.3, -13.0, -8.8], "spread": [1.0, 0.7, 0.6]}, "notes_on_the_results": {"doubts": ["By r²SCAN+rVV10 at 250 °C its product mostly falls back, so its rate of crossing is an upper limit on its decomposing by this path.", "In C₂H₃O₂* → C₂H₃O* + O* nothing was followed to the gas. Its products lie where the path ended, which may be far above their lowest places. So the molecule may decompose nearly as fast as it crosses that top."]}}, "loss_by_H₂": {"equation": "C₂H₃O₂* + H₂ → AcOH + H*", "doubts": ["Some of these results are doubtful; see the notes after them."], "reaction_energy_with_the_by_product_in_the_gas_eV": {"r²SCAN+rVV10": 1.78, "rev-vdW-DF2": 1.55, "optB88-vdW": 1.76, "spread": "0.23 eV (13%)"}, "vibrations": "calculated", "notes_on_the_results": {"doubts": ["This is of H₂'s binding. The face has rearranged under the bound molecule, in that 1 of its Ru–O bonds parted. The binding includes that, and no barrier to it was searched for."]}}}, "AlN": {"no_layer": "No layer was built, since by r²SCAN+rVV10 the whole molecule leaves within a second even at 100 °C, and no reaction that was found would leave a lasting product within an hour at 1 kPa and up to 400 °C."}}, "precursor_on_a_full_layer": {"Ru(0001)": {"cell": "1.57 nm², with 184 atoms in the slab and its layer, 2×2 k-points and a cutoff of 540 eV", "whole_molecule": {"held_by": "no bond or hydrogen bond, going by distances", "shortest_distances_Å": {"its O to an inhibitor's H": 2.69}, "height_of_its_Ru_above_the_undisturbed_layer's_highest_heavy_atom_Å": 4.0, "bader_charge_of_the_bound_molecule_e": -0.01, "binding_energy_eV": {"r²SCAN+rVV10": -0.39, "rev-vdW-DF2": -0.3, "optB88-vdW": -0.48, "spread": "0.18 eV (46%)"}, "vibrations": "estimated", "desorption": {"log10_rate_constant_per_second": {"r²SCAN+rVV10": ["at once", "at once", "at once"], "rev-vdW-DF2": ["at once", "at once", "at once"], "optB88-vdW": ["at once", "at once", "at once"]}}}, "fastest_reaction_by_r²SCAN+rVV10_at_250_C": {"equation": "[C₂H₃O₂]* + Ru(tmm)(CO)₃ → [C₂H₃O₂]Ru(tmm)(CO)₂* + CO, where the inhibitor's group is in square brackets", "doubts": ["Some of these results are doubtful; see the notes after them."], "sort": "an attack at a lone pair of the inhibitor's O", "lengths_at_its_top_Å": {"Ru–C, parting": 2.69, "Ru–O, forming": 2.68}, "barrier_eV": {"r²SCAN+rVV10": 2.38, "rev-vdW-DF2": 2.35, "optB88-vdW": 2.26, "spread": "0.12 eV (5%)"}, "reaction_energy_with_the_by_product_in_the_gas_eV": {"r²SCAN+rVV10": 1.54, "rev-vdW-DF2": 1.6, "optB88-vdW": 1.37, "spread": "0.23 eV (15%)"}, "desorption_barrier_of_the_by_product_eV": {"r²SCAN+rVV10": 0.13, "rev-vdW-DF2": 0.12, "optB88-vdW": 0.18, "spread": "0.06 eV (46%)"}, "vibrations": "estimated", "log10_prefactor_per_second_at_250_C": 12.8, "notes_on_the_results": {"doubts": ["Its saddle wasn't followed down to the reactants and the products."]}}, "log10_rate_of_the_fastest_reaction_per_site_per_second": {"r²SCAN+rVV10": [-24.2, -19.8, -16.7], "rev-vdW-DF2": [-24.9, -20.3, -17.2], "optB88-vdW": [-21.7, -17.7, -15.0], "spread": [3.2, 2.6, 2.2]}}}, "precursor_on_a_layer_with_one_molecule_missing": {"Ru(0001)": {"cell": "1.57 nm², with 177 atoms in the slab and its layer, 2×2 k-points and a cutoff of 540 eV", "doubts": ["Some of these results are doubtful; see the notes after them."], "whole_molecule": {"held_by": "no bond or hydrogen bond, going by distances", "shortest_distances_Å": {"its C to an inhibitor's H": 2.66}, "height_of_its_Ru_above_the_undisturbed_layer's_highest_heavy_atom_Å": 2.7, "bader_charge_of_the_bound_molecule_e": -0.02, "binding_energy_eV": {"r²SCAN+rVV10": -0.47, "rev-vdW-DF2": -0.32, "optB88-vdW": -0.59, "spread": "0.27 eV (57%)"}, "vibrations": "estimated", "desorption": {"log10_rate_constant_per_second": {"r²SCAN+rVV10": ["at once", "at once", "at once"], "rev-vdW-DF2": ["at once", "at once", "at once"], "optB88-vdW": [11.9, 13.0, "at once"]}}}, "fastest_reaction_by_r²SCAN+rVV10_at_250_C": {"equation": "Ru(tmm)(CO)₃ → C₇H₅O₃Ru* + H*, by C–H scission", "doubts": ["Some of these results are doubtful; see the notes after them."], "sort": "scission of one of its C–H bonds", "lengths_at_its_top_Å": {"C–H, parting": 1.56}, "barrier_eV": {"r²SCAN+rVV10": 1.99, "rev-vdW-DF2": 2.15, "optB88-vdW": 2.32, "spread": "0.33 eV (17%)"}, "top_eV": {"r²SCAN+rVV10": 1.52, "rev-vdW-DF2": 1.83, "optB88-vdW": 1.74, "spread": "0.31 eV (20%)"}, "reaction_energy_eV": {"r²SCAN+rVV10": 1.07, "rev-vdW-DF2": 1.43, "optB88-vdW": 1.35, "spread": "0.36 eV (34%)"}, "vibrations": "estimated", "log10_prefactor_per_second_at_250_C": 11.5, "notes_on_the_results": {"doubts": ["By r²SCAN+rVV10 at 250 °C its H could return within a second, so its rate holds only if that H is carried off."]}}, "log10_rate_of_the_fastest_reaction_per_site_per_second": {"r²SCAN+rVV10": [-18.5, -15.4, -13.2], "rev-vdW-DF2": [-22.2, -18.3, -15.7], "optB88-vdW": [-21.0, -17.2, -14.5], "spread": [3.7, 2.9, 2.5]}, "other_reactions": [{"equation": "[C₂H₃O₂]* + Ru(tmm)(CO)₃ → [C₂H₃O₂]Ru(tmm)(CO)₂* + CO, where the inhibitor's group is in square brackets", "doubts": ["Its by-product was started where a simple model of dispersion holds it well, so it may bind more strongly elsewhere on the surface.", "Some of these results are doubtful; see the notes after them."], "r²SCAN+rVV10": {"reaction_energy_with_the_by_product_in_the_gas_eV": 1.53}, "notes_on_the_results": {"doubts": ["Its saddle wasn't followed down to the reactants and the products."]}}], "notes_on_the_results": {"doubts": ["The search moved inhibitors by up to 2.1 Å across the face, and the energies include that. No barrier to those moves was calculated, so the layer may block more than this shows."]}}}, "comparison": {"about": "These are calculated steps on ideal slabs, and no forecast of whether or where a film grows, even where the methods agree. A rule that we built on such steps called 22 of 50 published cases of selective deposition rightly (44%), where always saying “no selectivity” gets 25. What follows comes from the same states as the rates above. The precursor's uptake is how often an empty site gains it for at least a second. Where the bound molecule stays that long, every collision is assumed to count, less any that a calculated saddle before that state turns back. Otherwise it's the collisions times the chance of its likeliest reaction that leaves its central atom there. It has a range where a product can fall back or carry that atom off, or where the whole molecule, if it ignored its neighbours, would fill most sites but leaves within a second, as the further step that uses that state up takes a second or no time. Where r²SCAN+rVV10 has a by-product leave within that second, its calculated exit is the further step, and gives no range. By our own criterion the inhibitor stays where a lone molecule takes the layer's form within 100 s at 100 Pa, and then can't return to the gas within a second. A form that loses an H to a metal, or an acidic one to a bare metallic nitride's N or a metal's adsorbed O (whose hop to the metal is assumed), stays instead unless it's over 0.2 eV uphill in free energy, with that H adsorbed or gone as H₂ at 0.1 Pa, and always where we lack the H's energy. The layer is then taken to be complete, unless heat removes one of its molecules, or takes one over the top of a scission on a metal (other than a β hydrogen's), within a second, which may only thin it, and the precursor then has no rate. Nor has it where a form that wouldn't last crosses such a top, or loses one of two fragments other than H, sooner than it returns to the gas. Otherwise, where no form stays the surface is taken to be clean, though a few molecules may still break there, and where only another form does, whose layer wasn't calculated, the precursor has no rate. A layer is full by our own cut-off on what a further molecule gains, and a missing molecule's site is as it was before the inhibitor came. Further bonds, cross-links and reactions of a molecule's leftover ligands are left out, and only a few sorts of loss were searched. A form that has given off a by-product is assumed not to return, though on a hydroxylated oxide it might, by taking a neighbouring OH's proton.", "the_inhibitor's_fate": {"Ru(0001)": {"note": "These leave out a possible way of decomposing, which wasn't searched.", "r²SCAN+rVV10": ["stays", "stays", "stays"], "rev-vdW-DF2": ["stays", "stays", "stays"], "optB88-vdW": ["stays", "stays", "stays"]}, "AlN": {"r²SCAN+rVV10": ["reacts too slowly to stay", "reacts too slowly to stay", "reacts too slowly to stay"], "rev-vdW-DF2": ["reacts too slowly to stay", "reacts too slowly to stay", "reacts too slowly to stay"], "optB88-vdW": ["reacts too slowly to stay", "reacts too slowly to stay", "reacts too slowly to stay"], "HSE06-D3(BJ)": ["reacts too slowly to stay", "reacts too slowly to stay", "reacts too slowly to stay"], "ωB97M-V": ["reacts too slowly to stay", "reacts too slowly to stay", "reacts too slowly to stay"]}}, "log10_of_the_precursor's_uptake_on_Ru(0001)_over_that_on_AlN": {"without the inhibitor": {"r²SCAN+rVV10": [19.8, 16.8, 14.6], "rev-vdW-DF2": [20.4, 17.3, 15.1], "optB88-vdW": [16.9, 14.4, 12.6], "spread": [3.5, 2.9, 2.5]}}, "at_250_C": {"the inhibitor": "By r²SCAN+rVV10, on Ru(0001) the inhibitor stays, and on AlN it reacts too slowly to stay. On Ru(0001) the layer may decompose far sooner than calculated, by a scission that wasn't searched. The film's own surface is like Ru(0001), so in this model further doses of the inhibitor would fare on the film as they do there.", "without the inhibitor": "By r²SCAN+rVV10, on Ru(0001) the precursor binds by 4.2 eV and stays, and is assumed to be taken up at every collision, which is an upper limit, as any barrier on its way in is left out. On Ru(0001) its bound state already has a bond far longer than in the gas, and so is partly reacted. On AlN the precursor is taken up by reacting (Ru(tmm)(CO)₃ → Ru(tmm)(CO)₂* + CO), at under 10^-10 s⁻¹. On AlN that reaction may have an easier way than the one that is given, so the rate may be too low. Its calculated uptake is at least tenfold faster on Ru(0001) by all 3 methods."}}, "run_times": {"about": "Measured hours of all the calculations that this pair draws on, most of which other records share. A card is a GPU.", "programs": ["dft", "dft", "PET-MAD-S 1.6.0", "dft-python", "simple-dftd3 1.7"], "r²SCAN+rVV10": {"core_hours": 1636.32, "card_hours": 1.05}, "rev-vdW-DF2": {"core_hours": 258.11}, "optB88-vdW": {"core_hours": 267.03}, "HSE06-D3(BJ)": {"core_hours": 0.79, "card_hours": 0.14}, "ωB97M-V": {"core_hours": 3.71, "card_hours": 0.23}, "searches, and other runs": {"core_hours": 706.55, "card_hours": 0.28}}}